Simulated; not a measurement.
{"formula": "HfI4", "space_group": "C2/c", "property": "point defect", "of": {"defect": "Hf vacancy"}, "method": {"name": "HSE06 supercell at one k-point, with the atoms held where r²SCAN+rVV10 left them after a search in PBEsol, and corrected for its size", "program": "VASP 6.6.1, with our DFT code for the band gap and the permittivities, and pydefect 0.10.1 for the correction", "known_error": "This sort of defect wasn't checked systematically, but donors' levels deeper than 0.1 eV were 0.3 eV from measured ones on average, and anion vacancies' 0.5 eV; it binds localised holes less deeply than our study in r²SCAN, by up to 2 eV in the widest gaps."}, "notes": ["Charges from +2 to −4 were calculated, in a supercell of 60 atoms whose images lie 11.8 Å apart. There, at one mean-value k-point, away from Γ, VASP relaxed 63 defect structures with PBEsol, and then, with r²SCAN+rVV10, the best at each charge that the defect held. A relaxation stops, often at its first step in the second functional, once it is predicted to gain under 4 meV more in the first or 8 meV in the second, and that gain is counted. One that runs out of steps may have up to 50 meV left. The size correction (after Kumagai and Oba) uses a static permittivity of 5.5 to 9.0 by axis.", "The remaining notes are on the crystal's structure and ground state.", "The gap of a halide in r²SCAN+rVV10 is typically 25 to 35% too narrow, by our tests.", "With spin–orbit coupling a gap in r²SCAN+rVV10 is usually too narrow, so it needn't be nearer the real one than the gap without."], "caution": "Some of these results are doubtful; see the notes after them.", "values": {"host_band_gap_eV": 2.86, "stable_charges": [2, 0, -1, -2], "transition_levels": [{"charges": "+2/0", "above_valence_band_eV": 0.04, "below_conduction_band_eV": 2.82}, {"charges": "0/-1", "above_valence_band_eV": 1.36, "below_conduction_band_eV": 1.51}, {"charges": "-1/-2", "above_valence_band_eV": 1.56, "below_conduction_band_eV": 1.31}]}, "structure": {"cell": {"a": 11.801, "b": 11.813, "c": 12.918, "beta": 116.36}, "sites": [["Hf", "8f", 0.0772, 0.1385, 0.1248], ["I", "8f", 0.0535, 0.3658, 0.115], ["I", "8f", 0.0633, 0.1161, 0.6201], ["I", "8f", 0.1742, 0.1172, 0.37], ["I", "8f", 0.1898, 0.3759, 0.8645]], "relaxed_in": "r²SCAN+rVV10", "starting_structure": "a measured one from the Crystallography Open Database"}, "ground_state": {"method": "r²SCAN+rVV10", "program": "our DFT code", "energy_above_hull_meV_per_atom": 0, "magnetic_order": "none"}, "notes_on_the_results": {"notes": ["VASP then ran HSE06 on eight of the defect's structures and on the perfect cell, with the atoms held. Those are the states that were stable in r²SCAN or might become so, and the hybrid hasn't tested any other charge. The valence-band top is the perfect cell's highest level, moved by r²SCAN's step from its k-point to the true top, and the gap of 2.9 eV is HSE06's by our DFT code. These values leave out spin–orbit coupling, which narrows the ground state's gap by 0.28 eV.", "As the Fermi level rises through the gap, the defect's charge goes from +2 to 0, then −1, then −2. (+2/0) lies 0.04 eV above the valence-band top and 2.82 eV below the conduction-band bottom. It takes more than one electron at once (negative U), and there the charge +1 lies 0.31 eV higher. (0/−1) lies 1.36 eV above the valence-band top and 1.51 eV below the conduction-band bottom. (−1/−2) lies 1.56 eV above the valence-band top and 1.31 eV below the conduction-band bottom.", "Counting from the valence-band top, the study from r²SCAN+rVV10's energies, in the same gap, has (0/−1) unsettled at 1.19 eV; (−1/−2) at 1.68 eV. That study's energy at a charge of −1 isn't plain r²SCAN's, whose self-interaction tends to spread a carrier. The trapped hole's energy is taken from its orbital, as calculated in the same structure without that carrier.", "At a charge of −2, its 6 nearest I (at first 2.70 to 3.01 Å away) move by up to 0.2 Å outwards and 0.4 Å inwards, and two I have formed a bond of 2.68 Å. At a charge of −1, with one unpaired electron and 90% of the atoms' spin on four I, one I atom nearby moves 3.0 Å, into the empty site, and then has 2 I at 2.87 to 3.06 Å, while one other I atom moves 1.5 Å away from the site, and 4 atoms have between them formed 3 I–I bonds of 2.87 to 3.06 Å. At a charge of 0, one I atom nearby moves 2.5 Å, into the empty site, and then has 4 I at 2.78 to 3.10 Å. At a charge of +2, one I atom nearby moves 3.1 Å, into the empty site, and then has 4 I at 2.89 to 3.46 Å, and 7 atoms have between them formed 6 I–I bonds of 2.89 to 3.16 Å.", "With self-interaction taken out, the study in r²SCAN traps a hole 1.68 eV from the valence-band top, at a charge of −1. Methods can differ by half an eV or more on such a carrier, even on one structure.", "At a charge of −2 at least one starting structure didn't settle, or rearranged the whole cell, and is left out. At a charge of −2 or above, the vacancy's holes can bond the anions around it in many ways. So further starting structures brought those anions together, or moved one towards the empty site. The most promising new structures, if any, were also relaxed in r²SCAN+rVV10, and count where it finds them clearly lower. A still lower one isn't ruled out. That near the valence-band top, and at so high a charge, (+2/0) may not lie in the gap at all, given the error of the correction for the cell's size.", "At a charge of 0 and +2 it has in effect become I on Hf's site beside a vacancy of I. No barrier to that change was calculated, so a plain vacancy may persist, with other levels. Only the nearest neighbours are listed, so longer bonds may be left out.", "The charge −1 is stable by only 0.10 eV, which is within this method's error, so it may not be stable at all. In the study in r²SCAN, the last hole at a charge of +2 is bound hardly more deeply, if at all, than one that traps itself in the perfect crystal, which gains 0.23 eV with its self-interaction avoided. So it may belong or pass to the host, and that charge may not be stable. HSE06 often makes so wide a gap too narrow, by a few tenths of an eV or, in the widest, by over 2 eV, so levels may lie further from one edge or both than is given, and one just inside the true gap may be missed.", "The remaining notes are on the crystal's structure and ground state.", "The ground state's band edges weren't searched for again with spin–orbit coupling, so its gap with that may be too wide."]}, "run_times": {"this_property": ["Our DFT code, r²SCAN single point (20 atoms, 12 k-points): 16 s on 4 vCPUs (AMD EPYC).", "Our DFT code, r²SCAN single point (20 atoms, 75 k-points): 20 s on 16 vCPUs (AMD EPYC).", "Our DFT code, r²SCAN single point with band energies, 2 runs (20 atoms): 16 s (30 k-points, bands at 4 k-points) and 37 s (12 k-points, bands at 42 k-points) on 16 vCPUs.", "Our DFT code, r²SCAN single point with band energies (20 atoms, 12 k-points, bands at 5 k-points): 25 s on 4 vCPUs (AMD EPYC).", "Our DFT code, HSE06 single point with band energies (20 atoms, 12 k-points, bands at 1 k-point): 6.4 min on 32 vCPUs (Intel Xeon).", "Our DFT code, r²SCAN DFPT Γ-point phonons, permittivity and Born charges with their ground state (20 atoms, 24 k-points, further k-points of its own for the field's response): 4.4 min on 16 vCPUs (Intel Xeon).", "pydefect, finite-size charge corrections, 69 runs: 2 to 5 s each on 4 vCPUs, summing to 2.9 min.", "Its runs, timed or not, include those on the perfect crystal, and the semilocal search for the defect's structures."]}}